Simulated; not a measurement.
{"formula": "Hf7TiO16", "space_group": "P-1", "property": "lattice thermal conductivity", "of": {"temperature_K": 600}, "method": {"name": "the phonons' Boltzmann equation with three-phonon, four-phonon and isotope scattering, and wave-like tunnelling between branches, on forces from r²SCAN", "program": "The DFT code, phono3py 4.13 and FourPhonon 1.3, with our own scripts for the force constants", "known_error": "In our test of r²SCAN near 300 K on 7 crystals with such strongly damped phonons, it was typically a factor of 1.4 from the measured value, and mostly too low."}, "notes": ["The conductivity is the ordered model's. Scattering by disorder is left out, so the disordered alloy's may be several times lower, above all where it mixes unlike masses.", "The conductivity is a mean over directions, for the perfect lattice as it is at 0 K, whether or not that survives to this temperature.", "The force constants were fitted to the forces in 142 randomly displaced supercells, with Born charges found by perturbation theory with r²SCAN.", "The strongest bonds set the cubic forces' share, which says little of a loosely held atom.", "The carriers' medians are weighted by the heat that each mode carries, and that of the free path needn't be the product of the other two. These medians follow whichever modes still carry the heat, so more scattering can raise them.", "Branches are counted from the lowest at each wavevector.", "The phonons' mesh has 75 wavevectors, and a listed mode's share of the heat is that of all its equivalent wavevectors together. The modes nearest Γ also stand for the longer waves that the mesh misses, so their shares, and those of the lowest frequencies, depend on the mesh.", "Tunnelling between branches is in the conductivity, and is left out of the shares of the heat and of the medians.", "This cell is nearly made up of copies of a smaller one, whose branches it folds together, so tunnelling's share isn't settled. In our test, on structures that a learned potential relaxed and with its forces, practically pure MgO, Si and AlN in cells of 16 to 64 atoms got 11 to 25% less conductivity than in their own cells, and up to 22% of it counted as tunnelling, against under 1%.", "An element's sites are numbered in the order in which the structure lists them.", "Wavevectors q are in the reciprocal axes of the conventional cell.", "The values leave out spin–orbit coupling.", "The remaining notes are on the crystal's structure and ground state.", "In a wide-gap oxide of Ti, V, Nb, Ta, Mo or W, the gap in r²SCAN is typically 0 to 15% below the measured edge of absorption, by our tests."], "caution": "Some of these results are doubtful; see the notes after them.", "structure": {"cell": {"a": 8.411, "b": 8.476, "c": 9.424, "alpha": 111.07, "beta": 107.69, "gamma": 104.98}, "sites": [["Hf", "2i", 0.1209, 0.3688, 0.0363], ["Hf", "2i", 0.124, 0.8671, 0.5358], ["Hf", "2i", 0.1643, 0.1606, 0.2839], ["Hf", "2i", 0.3313, 0.8396, 0.2135], ["Hf", "2i", 0.3337, 0.3446, 0.7198], ["Hf", "2i", 0.3742, 0.1289, 0.9658], ["Hf", "2i", 0.3745, 0.6322, 0.4668], ["Ti", "2i", 0.1717, 0.6536, 0.778], ["O", "2i", 0.0878, 0.8821, 0.1413], ["O", "2i", 0.0891, 0.3914, 0.6436], ["O", "2i", 0.0993, 0.3963, 0.266], ["O", "2i", 0.1119, 0.9006, 0.7664], ["O", "2i", 0.1325, 0.0999, 0.4898], ["O", "2i", 0.1333, 0.595, 0.9847], ["O", "2i", 0.2387, 0.6975, 0.6185], ["O", "2i", 0.244, 0.2041, 0.1148], ["O", "2i", 0.2573, 0.7997, 0.391], ["O", "2i", 0.2608, 0.303, 0.8926], ["O", "2i", 0.3617, 0.8979, 0.0081], ["O", "2i", 0.3671, 0.4058, 0.5154], ["O", "2i", 0.3897, 0.1007, 0.7346], ["O", "2i", 0.3894, 0.6017, 0.2362], ["O", "2i", 0.4049, 0.6212, 0.8593], ["O", "2i", 0.4131, 0.1202, 0.3599]], "relaxed_in": "r²SCAN", "starting_structure": "an ordered model of a disordered alloy, made by putting other elements into a structure from the Materials Project or the Crystallography Open Database and relaxing it with the learned potential PET-OMat"}, "values": {"conductivity_W_per_m_K": 3.3, "conductivity_by_axis_W_per_m_K": {"a": 3.5, "b": 3.2, "c": 3.0}, "principal_conductivities_W_per_m_K": [2.9, 3.2, 3.7], "isotopically_pure_conductivity_W_per_m_K": 3.3, "conductivity_in_100_nm_grains_W_per_m_K": 2.9, "conductivity_by_axis_within_one_100_nm_grain_W_per_m_K": {"a": 3.0, "b": 2.8, "c": 2.7}, "frequency_below_which_heat_is_carried_in_100_nm_grains_cm-1": {"50%": 69, "90%": 351}, "percent_of_heat_by_the_lowest_three_branches_in_100_nm_grains": 61, "lattice_thermal_diffusivity_mm2_per_s": 0.97, "isochoric_heat_capacity_MJ_per_m3_K": 3.37, "heat_carriers": {"median_free_path_nm": 18, "median_speed_km_per_s": 2.9, "median_lifetime_ps": 4.9, "percent_of_heat_capacity_that_carries_half_the_heat": 0.58}, "frequency_below_which_heat_is_carried_cm-1": {"50%": 59, "90%": 231}, "percent_of_heat_by_frequency_cm-1": {"0 to 50": 32, "50 to 100": 45, "100 to 150": 7, "150 to 200": 5, "200 to 250": 1, "250 to 300": 1, "300 to 350": 1, "350 to 400": 1, "400 to 450": 2, "450 to 500": 1, "over 500": 4}, "percent_of_heat_by_branch": {"1": 24, "2": 27, "3": 17, "4": 3, "5": 2, "6": 2, "7 to 144": 25}, "modes_that_carry_the_most_heat": [{"branch": 2, "at": "q = (1/5, −1/5, 0)", "equivalent_wavevectors": 2, "frequency_cm-1": 33, "speed_km_per_s": 3.5, "lifetime_ps": 22, "percent_of_heat": 4.1}, {"branch": 3, "at": "q = (1/5, 0, 0)", "equivalent_wavevectors": 2, "frequency_cm-1": 56, "speed_km_per_s": 5.9, "lifetime_ps": 7.7, "percent_of_heat": 3.9}, {"branch": 2, "at": "q = (1/5, 0, 0)", "equivalent_wavevectors": 2, "frequency_cm-1": 32, "speed_km_per_s": 3.7, "lifetime_ps": 18, "percent_of_heat": 3.5}, {"branch": 1, "at": "q = (0, 1/5, 0)", "equivalent_wavevectors": 2, "frequency_cm-1": 27, "speed_km_per_s": 3.0, "lifetime_ps": 23, "percent_of_heat": 3.1}, {"branch": 3, "at": "q = (0, 1/5, 0)", "equivalent_wavevectors": 2, "frequency_cm-1": 59, "speed_km_per_s": 6.1, "lifetime_ps": 4.9, "percent_of_heat": 2.7}, {"branch": 1, "at": "q = (0, 0, 1/3)", "equivalent_wavevectors": 2, "frequency_cm-1": 47, "speed_km_per_s": 3.2, "lifetime_ps": 14, "percent_of_heat": 2.5}, {"branch": 2, "at": "q = (1/5, 0, −1/3)", "equivalent_wavevectors": 2, "frequency_cm-1": 44, "speed_km_per_s": 3.2, "lifetime_ps": 12, "percent_of_heat": 2.5}, {"branch": 3, "at": "q = (1/5, 0, −1/3)", "equivalent_wavevectors": 2, "frequency_cm-1": 78, "speed_km_per_s": 5.3, "lifetime_ps": 4.0, "percent_of_heat": 2.3}], "heat_capacity_weighted_anharmonic_linewidth_percent_of_frequency": 4.0, "cubic_forces_at_classical_thermal_displacements_percent_of_harmonic": 17, "four_phonon_percent_of_heat_carrying_phonons_scattering": 9, "tunnelling_percent_of_conductivity": null}, "ground_state": {"method": "r²SCAN", "program": "dft", "energy_above_hull_meV_per_atom": 16, "magnetic_order": "none"}, "notes_on_the_results": {"notes": ["The direction of the lowest principal value lies 26° from the normal to a and b.", "The conductivity would be 7% higher without four-phonon scattering, and unchanged in the relaxation-time approximation.", "Our own correction for the longest sound waves, which phono3py's mesh samples poorly, gives 13% of the conductivity.", "The grains' walls are taken to scatter every phonon. The conductivity in grains includes 1.1 W/(m K) of tunnelling, which was calculated again with the walls' scattering added to the modes' widths. The values by axis within one grain include tunnelling.", "Tunnelling isn't calculated again for the mean values without four-phonon scattering and with one isotope of each element, but is held at 1.1 W/(m K).", "By the fitted force constants, the lowest optical mode at Γ is 84 cm⁻¹, with 88% of its kinetic energy on Hf (18% on Hf5 and 18% on Hf2); and the lowest mode of the waves that double the cell, at q = (1/2, 0, 1/2), is 63 cm⁻¹, with 87% of its kinetic energy on Hf (25% on Hf7 and 24% on Hf1) and 13% on O. A mode can be low because its atoms are heavy, so these shares needn't show which atom is held most loosely.", "At 600 K its phonons are strongly damped. Heat then also shifts their frequencies, which is left out, and can change the value by a third or more.", "A separate calculation of its harmonic spectrum, by frozen waves, found no imaginary mode at its own wavevectors."]}, "run_times": {"this_property": ["Drawing of randomly displaced supercells: 15 s on 4 vCPUs (Intel Xeon).", "r²SCAN single point, 105 runs: from 43 s (144 atoms, 2 k-points) to 11 min (192 atoms, 4 k-points) on 4 vCPUs, summing to 5.5 h.", "r²SCAN single point, 28 runs: from 3 s (240 atoms, 2 k-points) to 5 s (240 atoms, 4 k-points) on one H100 GPU, summing to 2.0 min.", "r²SCAN single point, 13 runs: from 22 s (192 atoms, 2 k-points) to 5.8 min (240 atoms, 4 k-points) on 16 vCPUs, summing to 27 min.", "r²SCAN DFPT permittivity and Born charges with their ground state (48 atoms, 3×3×3 k-mesh, further k-points of its own for the field's response): 61 s on 16 vCPUs (AMD EPYC).", "phono3py and FourPhonon, phonon Boltzmann transport with three-phonon scattering and randomly sampled four-phonon processes, after a fit of force constants to given forces (48 atoms, 75 three-phonon q-points): 93 min on 16 vCPUs (Intel Xeon).", "Together these used 54 vCPU-hours and 2.0 min of an H100."]}}